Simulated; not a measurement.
{"formula": "C7H14AgF3O3S4Si", "space_group": "P2_1", "property": "band gap", "method": {"name": "HSE06, without phonons or spin–orbit coupling, but for the values that name the coupling", "program": "dft", "known_error": "In our tests on crystals other than halides to which it gave 4 to 6 eV, HSE06 missed 14 measured band gaps by 0.4 eV on average, nearly always too narrow, and 28 edges of absorption by as much, either way."}, "values": {"band_gap_eV": 4.71, "gap_type": "direct", "valence_top_at": "Γ", "conduction_bottom_at": "Γ", "least_direct_gap_eV": 4.71, "band_gap_with_spin_orbit_eV": 4.7}, "structure": {"cell": {"a": 6.582, "b": 8.467, "c": 13.326, "beta": 92.42}, "sites": [["Ag", "2a", 0.2177, -0.0059, 0.0885], ["H", "2a", 0.0151, 0.8913, 0.5428], ["H", "2a", 0.0192, 0.6243, 0.2747], ["H", "2a", 0.0944, 0.2225, 0.515], ["H", "2a", 0.0987, 0.5012, 0.1087], ["H", "2a", 0.1615, 0.4125, 0.5603], ["H", "2a", 0.1587, 0.1135, 0.322], ["H", "2a", 0.2693, 0.5823, 0.0217], ["H", "2a", 0.2817, 0.1341, 0.8705], ["H", "2a", 0.345, 0.5846, 0.4426], ["H", "2a", 0.3499, 0.3143, 0.9318], ["H", "2a", 0.3412, 0.0898, 0.4218], ["H", "2a", 0.3964, 0.0269, 0.3004], ["H", "2a", 0.5154, 0.7067, 0.3786], ["H", "2a", 0.4509, 0.7541, 0.5024], ["Si", "2a", 0.1783, 0.8346, 0.3832], ["C", "2a", 0.0357, 0.3407, 0.5295], ["C", "2a", 0.073, 0.7442, 0.2597], ["C", "2a", 0.1546, 0.6099, 0.0758], ["C", "2a", 0.2249, 0.2476, 0.8957], ["C", "2a", 0.275, 0.8171, 0.7479], ["C", "2a", 0.2753, 0.0344, 0.3539], ["C", "2a", 0.3916, 0.7068, 0.4307], ["O", "2a", 0.3411, 0.3168, 0.1944], ["O", "2a", 0.4099, 0.8972, 0.9275], ["O", "2a", 0.4372, 0.6197, 0.8788], ["S", "2a", 0.0456, 0.2139, 0.994], ["S", "2a", 0.1332, 0.3649, 0.7904], ["S", "2a", 0.2785, 0.7263, 0.1739], ["S", "2a", 0.4679, 0.7848, 0.851], ["F", "2a", 0.0865, 0.8087, 0.781], ["F", "2a", 0.2987, 0.9613, 0.7075], ["F", "2a", 0.2919, 0.7104, 0.6749]], "relaxed_in": "r²SCAN+rVV10", "starting_structure": "a measured one from the Crystallography Open Database"}, "ground_state": {"method": "r²SCAN+rVV10", "program": "dft", "energy_above_hull_meV_per_atom": 321, "band_gap_eV": 3.66, "magnetic_order": "none"}, "notes_on_the_results": {"notes": ["The gap with spin–orbit coupling is HSE06's, less the 0.01 eV that the coupling takes from the gap in r²SCAN on this structure.", "The remaining notes are on the crystal's structure and ground state.", "Its volume ends 7% smaller than in the measured structure from which it began. The calculation leaves out thermal and zero-point expansion."]}, "run_times": {"this_property": ["HSE06 single point with band energies (66 atoms, 8 k-points, bands at 5 k-points): 44 s on 32 vCPUs (AMD EPYC).", "r²SCAN single point, 2 runs (66 atoms): 10 s (18 k-points) and 29 s (48 k-points) on 16 vCPUs (AMD EPYC).", "r²SCAN single point with band energies, 3 runs (66 atoms, 18 k-points): from 22 s (bands at 10 k-points) to 41 s (bands at 42 k-points) on 16 vCPUs (AMD EPYC), summing to 94 s.", "r²SCAN+SOC single point with band energies (66 atoms, 18 k-points, with a search for the band edges over many further k-points): 4.3 min on 16 vCPUs (AMD EPYC).", "Together these used 2.1 vCPU-hours.", "Of these, the runs added for a study of the band edges with spin–orbit coupling (methods run: r²SCAN, r²SCAN+SOC) used 1.7 vCPU-hours.", "A calculation may also rest on runs that weren't added for it."]}}